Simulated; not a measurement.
{"formula": "Hf2VTe4", "space_group": "C2/m", "property": "magnetic moments under pressure", "method": {"name": "r²SCAN+rVV10, from cells of slightly less and more volume with the shape and atoms relaxed, at 0 K", "program": "dft", "known_error": "In our tests of r²SCAN on three strongly magnetic metals, the net moment's fall with pressure was within 12% of the measured one in two of them, but three times too small in YFe₂, and in 29 crystals whose d ln m/d ln V was 1 or more, another meta-GGA found no magnetic order in half, and typically differed by a factor of two in the rest."}, "notes": ["The values leave out spin–orbit coupling.", "The remaining notes are on the crystal's structure and ground state.", "r²SCAN+rVV10 can give a metal moments that are too large, or that the real one lacks, and can choose the wrong order."], "caution": "The crystal's structure or ground state is in some doubt; see the notes after the results.", "structure": {"cell": {"a": 14.874, "b": 3.884, "c": 6.968, "beta": 116.98}, "sites": [["Hf", "4i", 0.2516, 0, 0.2905], ["V", "2a", 0, 0, 0], ["Te", "4i", 0.1053, 0, 0.4451], ["Te", "4i", 0.3714, 0, 0.0392]], "relaxed_in": "r²SCAN+rVV10", "starting_structure": "a calculated one from the Alexandria database"}, "values": {"log_moment_slope_with_log_volume": 1.34, "hydrostatic_bulk_modulus_GPa": 60.5}, "ground_state": {"method": "r²SCAN+rVV10", "program": "dft", "energy_above_hull_meV_per_atom": 6, "magnetic_order": "antiferromagnetic"}, "notes_on_the_results": {"notes": ["With 2% less and more volume (steps of 0.02 in ln V), and the shape and atoms relaxed, in the same magnetic order, the pressure changes by +1.27 and −1.15 GPa, which is a bulk modulus of 60.5 GPa. Each 1% of volume changes a by 0.34%, b by 0.36% and c by 0.32%, and the angles too.", "The integral of the spin density's size, which is 0.48 μB per atom, changes by −2.63% when squeezed and by +2.72% when stretched, so d ln m/d ln V is 1.34.", "The remaining notes are on the crystal's structure and ground state.", "In its magnetic order, a distortion shifts atoms by up to 0.02 Å, which is averaged out in the structure that is given."]}, "run_times": {"this_property": ["r²SCAN+rVV10 relaxation in a fixed cell, 9 runs (14 atoms, 294 k-points, spin-polarised): from 93 s (1 step) to 6.2 min (4 steps) on 16 vCPUs (Intel Xeon), summing to 42 min."]}}